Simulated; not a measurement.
{"fragment": "Ni(tmeda)Cl", "formula": "NiC6H16N2Cl", "abbreviations": {"tmeda": "tetramethylethylenediamine, C6H16N2"}, "face": "Ni₂Al₃(10-11)", "about": "Part of a network of reactions for the thermal atomic layer deposition of Ni2Al3 on itself. The slab was cut from the crystal at rev-vdW-DF2's lattice (a = 4.023, c = 4.895 Å), and is 8.5 Å thick, with its lowest 56% of atoms held and Al outermost. In rev-vdW-DF2 it had the lowest surface energy of 27 endings of 9 low-index faces that aren't polar, each in its smallest cell, at chemical potentials midway between those of the film's equilibria with its two neighbouring solids. In rev-vdW-DF2's tests of this slab with Cl, CO and an adatom, a finer k-mesh than the energies' moved an energy of adsorption by up to 0.01 eV (0.9%), a wider cell (where the site was the same) by 0.01 eV (0.9%), and more held layers by 0.04 eV (2.9%), where the percentages are of those energies' mean size.", "method": "Plane-wave PAW DFT. rev-vdW-DF2 made the structures and vibrations, from starts that learned potentials proposed, and r²SCAN+rVV10, optB88-vdW and RPBE are single points on those structures. optB88-vdW is close kin to rev-vdW-DF2, so their agreement shows little, and RPBE has no dispersion, so it binds large fragments too weakly. A star marks what is adsorbed. Each fragment is alone in its cell on a clean face, where a film that grows is crowded and rough. Energies are electronic, with no zero-point energy unless they say so. The slab is Al96Ni48, with its lowest 80 atoms held, in a cell of 1.93 nm² by 27.5 Å, with a dipole correction. Its k-mesh is 2×2 shifted for structures and 3×3 for energies, which are extrapolated from a Gaussian smearing of 0.2 eV. Each energy had a search for lower electronic states. rev-vdW-DF2's also tested for a magnet, and the other methods have spin only where it found one. Free molecules and solids were relaxed in rev-vdW-DF2 too, in cells and meshes of their own, and each method has one cutoff for them and the slab. Atoms count as bonded within 1.22 times the sum of their covalent radii plus 0.1 Å, and hollows of different stacking aren't told apart. Wavenumbers are with the slab held still, so by the reduced mass the stretch of a bond to one of its atoms is too low, by up to about half where that atom is much the lighter.", "search": "The learned potential PET-MAD relaxed 112 starts, which were made by docking it at random sites. It then tried 96 changes to the lowest. Another learned potential relaxed 144 more starts. DFT relaxed 7 of the proposed structures. Its state came from none of those searches' starts, but from a second search or a saddle's descent.", "known_errors": ["Against 9 binding energies of H, O and small molecules on Ru, Rh and Ir, derived from measurements, the mean absolute error was 0.33 eV (29% of the mean size) in rev-vdW-DF2, 0.49 (43%) in r²SCAN+rVV10, 0.33 (29%) in optB88-vdW and 0.29 (25%) in RPBE. In rev-vdW-DF2, all of them were too strong. RPBE's error is mostly that of NH₃ and two alkanes, which it binds too weakly or not at all. In rev-vdW-DF2, 7 differences between them of over 0.2 eV (0.61 on average) were 25% off, and 100% had the right sign. So rev-vdW-DF2 missed our pass mark (0.2 eV and 25%, with differences under 50% off and 85% right in sign). Trends between faces are barely tested. No measured case had a halogen, a precursor or a large ligand, or was on Mo or a compound.", "In all 26 whole reactions that were checked against tabulated enthalpies (of metal halides, carbonyls and RuO₄), all four methods put the way from the gaseous precursor to the film too far uphill, by a mean 1.6 to 1.9 eV a molecule (47% to 57% of the mean size). Their spread doesn't show this error, and how it's shared among the steps is unknown.", "A random 75 early fragments were searched again, about three times as hard and from another seed. In rev-vdW-DF2 that found a state over 0.1 eV lower (3% of a mean formation energy) in 6 of them, by at most 0.8 eV. The larger ones among them had had about 50 to 65 starts on PET-MAD, where later ones have 112."], "first_starts_that_became_something_else_on_PET-MAD": {"Ni(tmeda)* + Cl*": 32}, "formation_energy_eV": {"reaction": "Ni(solid) + 6 CH4(g) + 2 NH3(g) + HCl(g) → Ni(tmeda)Cl* + 7.5 H2(g)", "rev-vdW-DF2": 1.64, "r²SCAN+rVV10": 2.16, "optB88-vdW": 1.4, "RPBE": 4.7, "range": "3.30 eV, 133% of their mean size (0.76 eV without RPBE)", "signs": "agree"}, "in_rev-vdW-DF2": {"bonded": "Ni to 4 Al; N to 1 Al; Cl to 1 Al", "bonds_to_the_slab_Å": {"Ni1–Al(s)": [2.34, 2.44, 2.44, 2.44], "N17–Al(s)": [2.27], "Cl26–Al(s)": [2.32]}, "own_bonds_Å": {"Ni1–N6": 2.11, "C2–N6": 1.48, "N6–C7": 1.48, "N6–C11": 1.48, "C11–C14": 1.52, "C14–N17": 1.5, "N17–C18": 1.49, "N17–C22": 1.49, "Ni1–Cl26": 2.42}, "bader_charge_e": -2.23, "bader_charges_e": {"Ni1": -1.37, "C2": 0.29, "N6": -0.93, "C7": 0.3, "C11": 0.3, "C14": 0.27, "N17": -1.08, "C18": 0.28, "C22": 0.28, "Cl26": -0.78}, "work_function_eV": {"clean": 3.88, "with_it": 3.08}, "largest_move_of_a_slab_atom_Å": 0.38, "poses_and_their_eV_above_it_on_the_structures_mesh": [["Ni to 4 Al; N to 1 Al; Cl to 1 Al", 0.0], ["Ni to 4 Al; N to 1 Al; Cl to 1 Al", 0.09], ["Ni to 4 Al; Cl to 1 Al", 0.37], ["Ni to 4 Al; Cl to 1 Al", 0.6], ["Ni to 4 Al; Cl to 1 Al", 0.64], ["Ni to 4 Al; Cl to 1 Al", 0.66]], "structure_Å": "Ni1 0.00 0.00 1.52; C2 -0.06 -2.04 3.58; H3 -1.13 -1.79 3.61; H4 0.10 -2.76 2.77; H5 0.23 -2.50 4.55; N6 0.73 -0.82 3.33; C7 0.53 0.11 4.47; H8 1.00 1.08 4.26; H9 -0.54 0.27 4.61; H10 0.97 -0.32 5.39; C11 2.16 -1.21 3.23; H12 2.43 -1.79 4.14; H13 2.26 -1.88 2.37; C14 3.07 0.00 3.09; H15 3.23 0.46 4.08; H16 2.58 0.76 2.44; N17 4.42 -0.29 2.51; C18 5.28 0.87 2.87; H19 6.29 0.73 2.46; H20 5.34 0.96 3.97; H21 4.85 1.80 2.45; C22 5.01 -1.49 3.15; H23 6.04 -1.61 2.79; H24 5.01 -1.38 4.25; H25 4.45 -2.39 2.86; Cl26 -1.87 1.22 2.46; Al(s) -1.11 -1.54 -0.01; Al(s) 1.01 1.64 0.03; Al(s) -1.66 1.14 0.15; Al(s) 1.47 -0.96 -0.02; Al(s) 4.46 -0.49 0.24"}, "run_times": ["a search for a fragment's poses with the learned potential PET-MAD (170 atoms): 2,505 s on 16 vCPUs (Intel Xeon).", "relaxations with a learned potential, and not DFT (170 atoms): 49 s on one shared H100.", "rev-vdW-DF2 relaxation of a slab, 8 runs (144 to 170 atoms): 128 to 1,773 s each on 16 vCPUs (AMD EPYC, Intel Xeon).", "rev-vdW-DF2 single point on a slab, with a search for lower electronic states, 2 runs (144 atoms): 99 to 707 s each on 16 vCPUs (AMD EPYC, Intel Xeon).", "r²SCAN+rVV10 single point on a slab, with a search for lower electronic states, 2 runs (144 to 170 atoms): 380 to 1,095 s each on 16 vCPUs (Intel Xeon).", "optB88-vdW single point on a slab, with a search for lower electronic states, 2 runs (144 to 170 atoms): 102 to 373 s each on 16 vCPUs (AMD EPYC, Intel Xeon).", "RPBE single point on a slab, with a search for lower electronic states, 2 runs (144 to 170 atoms): 76 to 329 s each on 16 vCPUs (AMD EPYC, Intel Xeon).", "a run of the DFT code that needed more memory (170 atoms): 420 s on 16 vCPUs (Intel Xeon).", "rev-vdW-DF2 single point on a slab, with a search for lower electronic states (170 atoms): 322 s on 32 vCPUs (AMD EPYC).", "rev-vdW-DF2 force constants of an adsorbate by finite differences in the DFT code, 5 runs (170 atoms): 1,386 to 2,359 s each on 16 vCPUs (AMD EPYC, Intel Xeon)."]}